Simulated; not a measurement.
{"series": "Core levels of the products of the adsorption of GeH4 on the bare nonpolar faces of hexagonal semiconductors", "what_changes": "the compound", "about": "These values are gathered from the members' own records, and the series may have further members that aren't given here. A pair of members is compared in the methods that have both. The methods disagree on it if two put it in opposite orders, each by more than any stated margin, and it's otherwise too close to tell if one is within that margin. Signs are counted likewise. A percentage is null where the mean size is within the margin. Agreement between methods doesn't show that they're right.", "quantities": [{"quantity": "Ge 3d5/2 binding energy from the clean face's vacuum level, in eV", "methods_and_checks": ["Plane-wave PAW DFT in VASP 6.6.1, as the difference of total energies with and without a core hole, corrected on a surface for the hole's periodic images. Each functional takes the same structure, which r²SCAN+rVV10 in our DFT code relaxed, mostly from a learned potential's proposal. Each element's binding energies are tied to one measured line, so the functionals' agreement on their size shows little, and it's their changes between members that test them. The runs have a frozen core, and on our test molecules r²SCAN's 2p shifts of Al, Si, P and S were on average 6 to 7% larger than all-electron PySCF's, by up to 0.6 eV, and some metals' were off by as large a share or more. A small shift whose initial- and final-state parts nearly cancel can be off by a larger one. A member with unlike atoms of an element gives the sort that its note names. Unless the quantity names an element, that atom can be of another element from one member to the next, as the one that binds comes first. Outside metals each face has its own zero, its vacuum level, so a change of binding energy between faces includes that of their potentials, and spectra wouldn't show it as it stands. Members can differ in their site and coverage, and their own records have the known errors."], "members": [{"member": "bare AlN(10-10)", "note": "3d5/2 of Ge in GeH3, bonded to 3 H, and to N of the surface; its sort is unchecked against measurements", "r²SCAN": 36.11, "HSE06": 36.16, "PBEsol": 36.04}, {"member": "bare GaN(10-10)", "note": "3d5/2 of Ge in GeH3, bonded to 3 H, and to N of the surface; its sort is unchecked against measurements", "r²SCAN": 36.03, "HSE06": 36.07, "PBEsol": 35.98}, {"member": "bare wurtzite ZnO(10-10)", "note": "3d5/2 of Ge in GeH3, bonded to 3 H, and to O of the surface; its sort is unchecked against measurements", "r²SCAN": 36.51, "HSE06": 36.61, "PBEsol": 36.39}], "agreement": {"margin": 0.1, "all methods": {"on_each_member's_sign": {"agree": 3, "disagree": 0}, "on_each_pair's_order": {"agree": 2, "disagree": 0, "too_close_to_tell": 1}}, "HSE06 against r²SCAN": {"on_each_member's_sign": {"agree": 3, "disagree": 0}, "on_each_pair's_order": {"agree": 2, "disagree": 0, "too_close_to_tell": 1}, "mean_difference": 0.0633, "mean_absolute_difference_as_percent_of_the_mean_size": 0.2, "mean_absolute_difference_in_changes_between_members_as_percent_of_their_mean_size": 12.5}, "PBEsol against r²SCAN": {"on_each_member's_sign": {"agree": 3, "disagree": 0}, "on_each_pair's_order": {"agree": 2, "disagree": 0, "too_close_to_tell": 1}, "mean_difference": -0.08, "mean_absolute_difference_as_percent_of_the_mean_size": 0.2, "mean_absolute_difference_in_changes_between_members_as_percent_of_their_mean_size": 14.6}}}, {"quantity": "shift from free GeH4's Ge bonded to 4 H, in eV", "methods_and_checks": ["Plane-wave PAW DFT in VASP 6.6.1, as the difference of total energies with and without a core hole, corrected on a surface for the hole's periodic images. Each functional takes the same structure, which r²SCAN+rVV10 in our DFT code relaxed, mostly from a learned potential's proposal. Each element's binding energies are tied to one measured line, so the functionals' agreement on their size shows little, and it's their changes between members that test them. The runs have a frozen core, and on our test molecules r²SCAN's 2p shifts of Al, Si, P and S were on average 6 to 7% larger than all-electron PySCF's, by up to 0.6 eV, and some metals' were off by as large a share or more. A small shift whose initial- and final-state parts nearly cancel can be off by a larger one. A member with unlike atoms of an element gives the sort that its note names. Unless the quantity names an element, that atom can be of another element from one member to the next, as the one that binds comes first. Outside metals each face has its own zero, its vacuum level, so a change of binding energy between faces includes that of their potentials, and spectra wouldn't show it as it stands. Members can differ in their site and coverage, and their own records have the known errors."], "members": [{"member": "bare AlN(10-10)", "note": "3d5/2 of Ge in GeH3, bonded to 3 H, and to N of the surface; counted from free GeH4's Ge bonded to 4 H; its sort is unchecked against measurements", "r²SCAN": -0.74, "HSE06": -0.69, "PBEsol": -0.81}, {"member": "bare GaN(10-10)", "note": "3d5/2 of Ge in GeH3, bonded to 3 H, and to N of the surface; counted from free GeH4's Ge bonded to 4 H; its sort is unchecked against measurements", "r²SCAN": -0.82, "HSE06": -0.78, "PBEsol": -0.87}, {"member": "bare wurtzite ZnO(10-10)", "note": "3d5/2 of Ge in GeH3, bonded to 3 H, and to O of the surface; counted from free GeH4's Ge bonded to 4 H; its sort is unchecked against measurements", "r²SCAN": -0.34, "HSE06": -0.24, "PBEsol": -0.46}], "agreement": {"margin": 0.1, "all methods": {"on_each_member's_sign": {"agree": 3, "disagree": 0}, "on_each_pair's_order": {"agree": 2, "disagree": 0, "too_close_to_tell": 1}}, "HSE06 against r²SCAN": {"on_each_member's_sign": {"agree": 3, "disagree": 0}, "on_each_pair's_order": {"agree": 2, "disagree": 0, "too_close_to_tell": 1}, "mean_difference": 0.0633, "mean_absolute_difference_as_percent_of_the_mean_size": 10.0, "mean_absolute_difference_in_changes_between_members_as_percent_of_their_mean_size": 12.5}, "PBEsol against r²SCAN": {"on_each_member's_sign": {"agree": 3, "disagree": 0}, "on_each_pair's_order": {"agree": 2, "disagree": 0, "too_close_to_tell": 1}, "mean_difference": -0.08, "mean_absolute_difference_as_percent_of_the_mean_size": 12.6, "mean_absolute_difference_in_changes_between_members_as_percent_of_their_mean_size": 14.6}}}, {"quantity": "shift from the substrate's own line, of a surface atom that the species has changed, in eV", "methods_and_checks": ["Plane-wave PAW DFT in VASP 6.6.1, as the difference of total energies with and without a core hole, corrected on a surface for the hole's periodic images. Each functional takes the same structure, which r²SCAN+rVV10 in our DFT code relaxed, mostly from a learned potential's proposal. Each element's binding energies are tied to one measured line, so the functionals' agreement on their size shows little, and it's their changes between members that test them. The runs have a frozen core, and on our test molecules r²SCAN's 2p shifts of Al, Si, P and S were on average 6 to 7% larger than all-electron PySCF's, by up to 0.6 eV, and some metals' were off by as large a share or more. A small shift whose initial- and final-state parts nearly cancel can be off by a larger one. A member with unlike atoms of an element gives the sort that its note names. Unless the quantity names an element, that atom can be of another element from one member to the next, as the one that binds comes first. Outside metals each face has its own zero, its vacuum level, so a change of binding energy between faces includes that of their potentials, and spectra wouldn't show it as it stands. Members can differ in their site and coverage, and their own records have the known errors."], "members": [{"member": "bare AlN(10-10)", "note": "1s of surface N bonded to 3 Al, and to Ge of the species; its sort is unchecked against measurements", "r²SCAN": 0.93, "HSE06": 0.96, "PBEsol": 0.89}, {"member": "bare GaN(10-10)", "note": "1s of surface N bonded to 3 Ga, and to Ge of the species; its sort is unchecked against measurements", "r²SCAN": 0.58, "HSE06": 0.59, "PBEsol": 0.53}, {"member": "bare wurtzite ZnO(10-10)", "note": "1s of surface O bonded to 3 Zn, and to Ge of the species; its sort is unchecked against measurements", "r²SCAN": 0.88, "HSE06": 0.91, "PBEsol": 0.83}], "agreement": {"margin": 0.1, "all methods": {"on_each_member's_sign": {"agree": 3, "disagree": 0}, "on_each_pair's_order": {"agree": 2, "disagree": 0, "too_close_to_tell": 1}}, "HSE06 against r²SCAN": {"on_each_member's_sign": {"agree": 3, "disagree": 0}, "on_each_pair's_order": {"agree": 2, "disagree": 0, "too_close_to_tell": 1}, "mean_difference": 0.0233, "mean_absolute_difference_as_percent_of_the_mean_size": 2.9, "mean_absolute_difference_in_changes_between_members_as_percent_of_their_mean_size": 5.7}, "PBEsol against r²SCAN": {"on_each_member's_sign": {"agree": 3, "disagree": 0}, "on_each_pair's_order": {"agree": 2, "disagree": 0, "too_close_to_tell": 1}, "mean_difference": -0.0467, "mean_absolute_difference_as_percent_of_the_mean_size": 5.9, "mean_absolute_difference_in_changes_between_members_as_percent_of_their_mean_size": 2.9}}}]}